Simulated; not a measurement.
{"formula": "La2Mn2Ge2N", "space_group": "C2/m", "property": "relaxed structure and formation energy", "method": {"name": "r²SCAN", "program": "dft", "known_error": "On magnetic metals in our tests, it missed measured formation enthalpies by 0.08 eV per atom and volumes by 2% on average. Its competing phases and elements may have used one too. Put on one zero, their energies agreed within 0.13 meV per atom in nine of ten, but about one magnetic run in fifty ended in another state."}, "notes": ["A learned potential took the relaxation's first steps, and DFT finished it. No distortion of lower symmetry was looked for, except any that an order of spins or orbitals brings, so the crystal may be unstable against one.", "The hull is built from a list of measured and predicted phases of these elements, in the same method. Most of those were relaxed by a learned potential and then loosely by DFT, which in a few left the potential's cell as it was.", "In our tests the cohesive energies of 22 transition metals missed by 0.4 eV per atom on average, and a compound carries its elements' errors in proportion.", "Our list of phases has no other structure of this formula, so none was compared.", "r²SCAN can give a metal moments that are too large, or that the real one lacks, and can choose the wrong order."], "caution": "Some of these results are doubtful; see the notes after them.", "values": {"formation_energy_eV_per_atom": -0.91, "energy_above_hull_meV_per_atom": 0, "cohesive_energy_eV_per_atom": 4.75, "band_gap_eV": 0.0, "states_at_fermi_level_per_eV_per_atom": 0.23, "unenhanced_sommerfeld_coefficient_mJ_per_K2_per_mol_of_atoms": 0.55, "density_g_per_cm3": 6.62, "volume_Å3_per_atom": 19.59, "magnetic_order": "antiferromagnetic", "kind_of_order_is_decided_in_this_method": true, "net_moment_μB_per_formula_unit": 0.0, "dimensions_of_bonding": 3, "is_polar": false, "nearest_neighbours_Å": {"Mn–N": 1.93, "Mn–Ge": 2.55, "La–N": 2.71}, "neighbours": {"La": "2 N at 2.71 Å (99° apart), 5 Ge (1 at 3.16, 2 at 3.23 and 2 at 3.26 Å), 5 Mn (2 at 3.21, 2 at 3.43 and 1 at 3.44 Å) and 1 La at 3.53 Å", "Mn": "1 N at 1.93 Å, 3 Ge (2 at 2.55 and 1 at 2.58 Å), 2 Mn at 2.97 Å and 5 La (2 at 3.21, 2 at 3.43 and 1 at 3.44 Å)", "Ge": "3 Mn (2 at 2.55 and 1 at 2.58 Å), 1 Ge at 2.93 Å and 5 La (1 at 3.16, 2 at 3.23 and 2 at 3.26 Å)", "N": "2 Mn at 1.93 Å (180° apart) and 4 La at 2.71 Å [NMn₂La₄ octahedron, angles 81 to 99°]"}, "lowest_mixture_of_other_formulas": [{"formula": "LaMn2Ge2", "space_group": "I4/mmm", "share_of_atoms": 0.714, "formation_energy_eV_per_atom": -0.653, "structure_is_from": "the Materials Project"}, {"formula": "LaN", "space_group": "I4mm", "share_of_atoms": 0.286, "formation_energy_eV_per_atom": -1.531, "structure_is_from": "our own calculations"}], "energy_above_that_mixture_meV_per_atom": -6}, "structure": {"cell": {"a": 11.377, "b": 4.113, "c": 7.316, "beta": 126.77}, "sites": [["La", "4i", 0.4433, 0, 0.7169], ["Mn", "4i", 0.1946, 0, 0.0777], ["Ge", "4i", 0.1563, 0, 0.693], ["N", "2a", 0, 0, 0]], "relaxed_in": "r²SCAN", "before_relaxation": {"source": "a calculated one from the Alexandria database", "space_group": "C2/m", "cell": {"a": 11.217, "b": 4.117, "c": 7.203, "beta": 129.02}, "sites": [["La", "4i", 0.445, 0, 0.7118], ["Mn", "4i", 0.1871, 0, 0.0816], ["Ge", "4i", 0.1773, 0, 0.7369], ["N", "2a", 0, 0, 0]]}}, "notes_on_the_results": {"notes": ["The states at the Fermi level are averaged over about 0.1 eV. Its bands overlap so little that this average may be what gives it most of them, so they and the Sommerfeld coefficient are only rough.", "The formation energy is relative to double hcp La, antiferromagnetic δ-Mn (lower in r²SCAN than its usual form), diamond Ge and N₂ molecules.", "The LaN in the mixture lies 12 meV per atom below a measured form, which is in space group Fm-3m (COD 1537959).", "The relaxed crystal is itself among the listed phases, one from Alexandria.", "It has no gap, as the valence and conduction bands overlap, by at least 0.14 eV."]}, "run_times": {"relaxation_and_ground_state": ["The learned potential PET-OMat, first guess at the structure, which DFT may not use (7 atoms): 12 s on 4 vCPUs (AMD EPYC).", "r²SCAN single point (7 atoms, 72 k-points, spin-polarised): 13 s on 4 vCPUs (AMD EPYC).", "r²SCAN single point, 17 runs (spin-polarised): from 9 s (7 atoms, 360 k-points, light settings) to 48 s (14 atoms, 384 k-points) on 16 vCPUs (AMD EPYC), summing to 5.3 min.", "r²SCAN relaxation, 4 runs (spin-polarised): from 26 s (7 atoms, 288 k-points, 4 steps) to 48 s (7 atoms, 360 k-points, 10 steps) on 16 vCPUs (AMD EPYC), summing to 2.2 min.", "r²SCAN single point with band energies, 3 runs (14 atoms, 384 k-points, spin-polarised): from 28 s (bands at 41 k-points) to 50 s (bands at 239 k-points) on 16 vCPUs (AMD EPYC), summing to 1.8 min.", "Together these used 2.5 vCPU-hours."]}}